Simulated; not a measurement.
{"material": "amorphous Si₉₃B₇ oxynitride with 33% N", "family": "silicate glasses and oxynitrides", "design": {"base": "Si", "second": "B", "second_percent": 7, "third": null, "third_percent": 0, "fourth": null, "fourth_percent": 0, "nitrogen": 33}, "nominal_atomic_percent": {"B": 2.61, "N": 20.72, "O": 42.06, "Si": 34.62}, "method": "One cell of this glass, which learned potentials quenched from the melt and DFT then relaxed. One cell's values scatter about the glass's. Springs kept the hot anions from pairing. So fast a quench leaves more disorder than a real glass has, and the composition may really crystallise or unmix. VASP then calculated the cells in r²SCAN+rVV10 at one k-point, without spin. A cell counts as relaxed if no force is over 0.15 eV/Å. A learned potential proposes how the ions follow a strain or a field, and directions in which it slides are pinned. That can leave one cell's modulus a fifth too high. The moduli are Voigt's averages, an upper bound. Neighbours are counted within 1.32 times the cation's usual distance to its three nearest anions, and their means are over the cations. The mean bond length averages each kind of bond's median. The formation energy is from the elements' crystals and molecules, whose runs had their own cutoff and k-meshes, with no correction. The electrons' responses are plain r²SCAN's. The spectrum is of independent electrons on a finer mesh, with the empty bands raised by HSE06's shift. Tauc's line is fitted where α is 30,000 to 200,000 per cm, and no gap is given where it ends well below the cells' lowest transitions. The index is at 633 nm, from ε∞ in a finite field, with that spectrum's dispersion.", "check_against_measurements": {"summary": "Against measurements on dense films and bulk glasses of oxides and oxynitrides, this method's mean error, and its root-mean-square error in a change, were: density 1% low and 5% (45 cases); Young's modulus 18% low and 21% (29 cases); index 1% high and 3% (34 cases); dielectric constant κ 3% low and 37% (76 cases); Tauc gap 13% low and 23% (31 cases, and 1 with no value). Over amorphous materials of all sorts, they were 1% high and 2% for 50 bond lengths, and 1% high and 13% for 53 coordination numbers. No formation energy or thermal conductivity was compared.", "properties": {"density": {"bar": "met", "least_change_taken_as_resolved": "12%"}, "Young's modulus": {"bar": "missed, with an error in a change of 21% (23% among films), against a bar of 11% and 64% for predicting no change", "least_change_taken_as_resolved": "26%"}, "refractive index": {"bar": "missed, with an error in a change of 4.1% among films, against a bar of 3.5% and 19% for predicting no change", "least_change_taken_as_resolved": "7%"}, "dielectric constant κ": {"bar": "missed, with an error in a change of 37% (45% among films), against a bar of 15% and 90% for predicting no change", "least_change_taken_as_resolved": "45%"}, "Tauc gap": {"bar": "missed, with an error in a change of 23%, against a bar of 9% and 39% for predicting no change", "least_change_taken_as_resolved": "26%"}, "mean bond length": {"bar": "missed, with an error in a change of 2.7% among films, against a bar of 2% and 22% for predicting no change", "least_change_taken_as_resolved": "4%"}, "mean coordination number": {"bar": "missed, with an error in a change of 13% (15% among films), against a bar of 10% and 69% for predicting no change", "least_change_taken_as_resolved": "17%"}}}, "caution": "Some of these results are doubtful; see the notes after them.", "atoms_in_the_cell": {"B": 3, "N": 21, "O": 43, "Si": 35}, "density_g_per_cm3": 2.567, "youngs_modulus_gpa": 121.983, "mean_coordination": 3.868, "mean_bond_length_angstrom": 1.656, "formation_energy_ev_per_atom": -2.177, "static_dielectric_constant": 5.409, "refractive_index": 1.674, "tauc_gap_ev": 4.715, "bulk_modulus_gpa": 79.175, "shear_modulus_gpa": 49.059, "electronic_dielectric_constant": 2.748, "hse06_gap_between_levels_at_gamma_ev": 3.447, "failures": [], "structure_from_the_learned_potential": {"cubic_cell_side_angstrom": 10.883, "positions_angstrom": {"B": [[10.795, 1.264, 6.809], [8.398, 6.391, 9.615], [2.689, 8.747, 3.116]], "N": [[9.356, 7.339, 10.208], [2.034, 7.604, 3.542], [1.67, 1.67, 3.064], [1.468, 4.571, 3.494], [10.373, 10.849, 2.874], [1.234, 1.015, 7.336], [4.375, 0.856, 3.304], [10.413, 2.367, 4.715], [0.179, 5.338, 8.765], [10.615, 2.626, 1.967], [8.784, 4.446, 3.105], [10.343, 5.166, 0.697], [5.335, 6.764, 3.68], [4.328, 3.846, 3.279], [8.438, 9.378, 8.569], [8.319, 6.133, 8.193], [10.373, 0.029, 6.073], [7.924, 3.045, 5.545], [4.021, 8.855, 2.394], [1.613, 6.077, 5.773], [9.95, 2.311, 7.348]], "O": [[6.512, 4.694, 4.462], [5.337, 2.561, 5.36], [2.048, 7.182, 8.22], [2.623, 5.264, 10.174], [5.193, 0.664, 9.418], [6.968, 8.509, 10.613], [8.561, 9.056, 2.908], [2.512, 0.378, 9.702], [1.516, 8.978, 6.415], [3.876, 1.505, 7.427], [2.177, 10.039, 3.322], [9.854, 4.791, 6.311], [1.051, 3.273, 10.16], [6.268, 4.79, 7.048], [8.215, 0.313, 4.342], [7.974, 6.835, 4.535], [8.061, 1.202, 8.939], [2.299, 3.178, 5.888], [8.639, 6.701, 1.954], [6.563, 9.092, 4.576], [2.555, 3.582, 1.302], [0.869, 0.16, 0.661], [4.246, 0.24, 0.803], [6.279, 7.241, 6.365], [10.461, 6.428, 3.897], [6.239, 2.502, 7.752], [6.411, 10.395, 2.326], [10.666, 8.145, 1.543], [10.551, 1.142, 9.666], [9.145, 9.862, 0.442], [0.585, 9.852, 8.753], [5.745, 6.813, 8.876], [6.673, 2.484, 3.111], [5.244, 6.947, 0.78], [3.412, 5.969, 2.073], [3.684, 2.604, 10.195], [6.349, 10.875, 7.291], [9.335, 3.424, 9.782], [7.419, 5.902, 10.465], [2.758, 0.644, 5.352], [4.091, 5.176, 5.536], [2.763, 4.713, 7.781], [10.525, 7.292, 7.003]], "Si": [[9.846, 0.558, 4.48], [0.754, 10.212, 7.13], [9.834, 4.044, 1.85], [6.496, 7.49, 4.778], [4.499, 7.207, 2.22], [7.563, 3.562, 3.948], [6.247, 7.065, 10.433], [9.838, 6.881, 0.872], [2.749, 0.577, 3.768], [9.901, 5.895, 7.537], [9.775, 9.495, 1.928], [5.362, 1.18, 7.9], [4.784, 10.441, 2.178], [10.681, 4.314, 10.055], [1.908, 5.674, 8.767], [1.262, 7.418, 6.795], [2.564, 1.69, 6.538], [7.635, 10.695, 8.243], [0.693, 2.985, 3.547], [2.942, 4.496, 2.533], [2.667, 4.774, 6.171], [8.945, 6.205, 3.457], [0.921, 0.155, 9.871], [6.643, 6.249, 7.607], [2.561, 3.682, 10.608], [7.416, 9.998, 3.544], [6.426, 3.324, 6.381], [9.449, 2.027, 8.943], [1.208, 6.315, 4.084], [9.534, 3.225, 5.996], [8.518, 8.882, 10.147], [4.991, 5.161, 4.195], [5.122, 2.349, 3.717], [0.481, 1.03, 1.973], [3.882, 0.974, 10.311]]}}, "structure_relaxed_by_dft": {"cubic_cell_side_angstrom": 10.892, "positions_angstrom": {"B": [[10.811, 1.285, 6.799], [8.405, 6.398, 9.623], [2.677, 8.75, 3.138]], "N": [[9.36, 7.344, 10.22], [2.03, 7.604, 3.546], [1.667, 1.667, 3.077], [1.465, 4.576, 3.499], [10.385, 10.851, 2.878], [1.237, 1.022, 7.325], [4.384, 0.854, 3.304], [10.411, 2.369, 4.725], [0.174, 5.341, 8.76], [10.618, 2.622, 1.975], [8.803, 4.437, 3.116], [10.36, 5.169, 0.692], [5.347, 6.766, 3.685], [4.326, 3.838, 3.284], [8.479, 9.392, 8.565], [8.323, 6.146, 8.2], [10.379, 0.039, 6.075], [7.924, 3.041, 5.552], [4.018, 8.862, 2.412], [1.619, 6.085, 5.781], [9.965, 2.321, 7.355]], "O": [[6.519, 4.695, 4.452], [5.344, 2.554, 5.364], [2.041, 7.193, 8.227], [2.611, 5.275, 10.189], [5.198, 0.67, 9.439], [6.984, 8.518, 10.592], [8.563, 9.056, 2.904], [2.513, 0.384, 9.708], [1.52, 8.993, 6.416], [3.882, 1.519, 7.451], [2.182, 10.047, 3.35], [9.842, 4.804, 6.315], [1.056, 3.275, 10.158], [6.271, 4.79, 7.044], [8.213, 0.307, 4.336], [7.986, 6.839, 4.538], [8.07, 1.205, 8.944], [2.298, 3.193, 5.904], [8.645, 6.69, 1.955], [6.565, 9.092, 4.567], [2.542, 3.593, 1.307], [0.868, 0.162, 0.661], [4.232, 0.23, 0.807], [6.286, 7.241, 6.37], [10.469, 6.426, 3.899], [6.24, 2.51, 7.768], [6.413, 10.401, 2.318], [10.677, 8.145, 1.548], [10.559, 1.137, 9.669], [9.164, 9.867, 0.442], [0.598, 9.862, 8.754], [5.742, 6.807, 8.883], [6.68, 2.49, 3.104], [5.248, 6.979, 0.78], [3.435, 5.965, 2.087], [3.688, 2.61, 10.218], [6.353, 10.888, 7.312], [9.343, 3.42, 9.803], [7.42, 5.912, 10.474], [2.801, 0.676, 5.359], [4.1, 5.178, 5.533], [2.782, 4.732, 7.793], [10.534, 7.307, 6.998]], "Si": [[9.847, 0.551, 4.483], [0.746, 10.224, 7.125], [9.826, 4.034, 1.832], [6.504, 7.49, 4.782], [4.509, 7.219, 2.229], [7.572, 3.56, 3.954], [6.25, 7.074, 10.439], [9.846, 6.882, 0.871], [2.757, 0.582, 3.778], [9.904, 5.911, 7.539], [9.785, 9.498, 1.931], [5.366, 1.185, 7.921], [4.782, 10.445, 2.183], [10.692, 4.318, 10.057], [1.906, 5.682, 8.775], [1.264, 7.432, 6.797], [2.572, 1.704, 6.556], [7.654, 10.702, 8.247], [0.692, 2.986, 3.561], [2.94, 4.498, 2.544], [2.676, 4.788, 6.181], [8.954, 6.198, 3.461], [0.92, 0.154, 9.878], [6.647, 6.247, 7.614], [2.559, 3.69, 10.622], [7.417, 10.001, 3.536], [6.428, 3.319, 6.387], [9.463, 2.031, 8.946], [1.206, 6.317, 4.092], [9.534, 3.231, 6.004], [8.541, 8.894, 10.144], [4.997, 5.16, 4.189], [5.13, 2.345, 3.717], [0.48, 1.032, 1.979], [3.881, 0.977, 10.327]]}}, "notes_on_the_results": {"known_limit": "Over the 6 cells of amorphous Si₉₃B₇ oxynitride with 33% N, 3 of the 16 B atoms have only two neighbours. The learned potential's fast quench often leaves such atoms, so boron's coordination here, and the properties that depend on it, needn't be a real glass's."}, "run_times": ["melt and quench on the learned potential PET-MAD-S 1.6 (with VASP's single points, to correct its pressure), 6 runs (97 to 102 atoms): 6,580 to 8,179 s each on 4 vCPUs (AMD EPYC).", "r²SCAN+rVV10 relaxation in VASP, 6 runs (97 to 102 atoms): 197 to 536 s each on 16 vCPUs (AMD EPYC, Intel Xeon).", "r²SCAN response to a field in VASP, 4 runs (97 to 102 atoms): 705 to 1,636 s each on 16 vCPUs (AMD EPYC, Intel Xeon).", "r²SCAN response to a field in VASP (again, by damped steps, as the Born charges had missed their sum rule), 2 runs (102 atoms): 947 to 2,357 s each on 16 vCPUs (AMD EPYC, Intel Xeon).", "r²SCAN+rVV10 force constants in VASP, 4 runs (97 to 102 atoms): 547 to 633 s each on 16 vCPUs (AMD EPYC, Intel Xeon).", "r²SCAN+rVV10 elastic constants in VASP, 6 runs (97 to 102 atoms): 547 to 1,328 s each on 16 vCPUs (AMD EPYC, Intel Xeon).", "HSE06 levels in VASP, 4 runs (97 to 102 atoms): 136 to 168 s each on 16 vCPUs (AMD EPYC, Intel Xeon).", "r²SCAN optical spectrum in VASP, 4 runs (97 to 102 atoms): 369 to 815 s each on 16 vCPUs (AMD EPYC, Intel Xeon)."]}